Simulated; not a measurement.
{"formula": "RbCrP2Se4S3", "space_group": "C2", "property": "magnetic ground state among collinear orders", "method": {"name": "r²SCAN+rVV10", "program": "dft", "known_error": "On insulators without a U in our tests, it told rightly whether a magnet has a net moment or is an antiferromagnet in 124 of 135, missed measured ordered moments by 0.4 μB on average, and gave an order to 9 of 22 that really have none. Its competing phases and elements may have used any of our builds. Put on one zero, their energies agreed within 0.13 meV per atom in nine of ten, but about one magnetic run in fifty ended in another state."}, "notes": ["The moments are spins alone, and a site's is that within a sphere whose radius is about 0.4 of its atom's shortest bond.", "Without a U, the gap in r²SCAN+rVV10 of a compound with moments on an open d shell can be several times too narrow."], "caution": "Some of these results are doubtful; see the notes after them.", "structure": {"cell": {"a": 8.859, "b": 9.838, "c": 6.584, "beta": 99.54}, "sites": [["Rb", "2a", 0, 0, 0], ["Cr", "2b", 0, 0.5749, 0.5], ["P", "4c", 0.1978, 0.2365, 0.5765], ["Se", "4c", 0.1548, 0.6034, 0.2117], ["Se", "4c", 0.1852, 0.7508, 0.6896], ["S", "2b", 0, 0.1088, 0.5], ["S", "4c", 0.148, 0.4073, 0.7211]], "relaxed_in": "r²SCAN+rVV10", "starting_structure": "a calculated one from the Open Quantum Materials Database"}, "values": {"magnetic_order": "antiferromagnetic", "kind_of_order_is_decided_in_this_method": true, "net_moment_μB_per_formula_unit": 0.0, "site_moments_μB": {"Cr": [2.77, -2.77]}, "list_of_orders": [{"order": "the ground state's order (spins opposed in all of the Cr–Cr pairs at 6.58 Å and all at 6.62 Å)", "energy_meV_per_magnetic_atom": -5.1}, {"order": "spins opposed in none of the Cr–Cr pairs at 6.58 Å and all at 6.62 Å", "energy_meV_per_magnetic_atom": -4.8}, {"order": "spins opposed in none of the Cr–Cr pairs at 6.58 Å and half at 6.62 Å", "energy_meV_per_magnetic_atom": -4.3}, {"order": "spins opposed in all of the Cr–Cr pairs at 6.58 Å and half at 6.62 Å", "energy_meV_per_magnetic_atom": -3.8}, {"order": "parallel spins", "energy_meV_per_magnetic_atom": 0}]}, "ground_state": {"method": "r²SCAN+rVV10", "program": "dft", "energy_above_hull_meV_per_atom": 3}, "notes_on_the_results": {"notes": ["By their coarse meshes of k-points, the list's energies can be several meV off.", "Spins are opposed in all of the Cr–Cr pairs at 6.58 Å and in all at 6.62 Å. With its spins parallel, the net moment is 3.00 μB per formula unit, which counts the spin outside the spheres too.", "This is the lowest state found from seven collinear starts. The list's distances and energies, per Cr, are from rougher runs with fewer k-points, on the structure relaxed from parallel spins. With the full k-points, and relaxed only where that promised a gain, this state lies 4.8 meV per Cr below parallel spins. Relaxing this order promised next to no gain, so its structure is the one to which the parallel start relaxed. The list leaves out further states, from +0.6 up."]}}